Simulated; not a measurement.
{"formula": "TiAsTe", "space_group": "Immm", "property": "relaxed structure and formation energy", "method": {"name": "r²SCAN", "program": "dft", "known_error": "On compounds other than oxides and halides in our tests, it missed measured formation enthalpies by 0.06 eV per atom and volumes by 1.6% on average. Its competing phases and elements may have used any of our builds. Put on one zero, their energies agreed within 0.13 meV per atom in nine of ten, but about one magnetic run in fifty ended in another state."}, "notes": ["A learned potential took the relaxation's first steps, and DFT finished it. No distortion of lower symmetry was looked for, except any that an order of spins or orbitals brings, so the crystal may be unstable against one.", "The values with spin–orbit coupling rest on a further run, with no atom moved. All the others leave it out.", "The hull is built from a list of measured and predicted phases of these elements, in the same method. Most of those were relaxed by a learned potential and then loosely by DFT, which in a few left the potential's cell as it was.", "In our tests the cohesive energies of 22 transition metals missed by 0.4 eV per atom on average, and a compound carries its elements' errors in proportion.", "The states at the Fermi level are averaged over about 0.1 eV.", "Our list of phases has no other structure of this formula, so none was compared."], "values": {"formation_energy_eV_per_atom": -0.755, "energy_above_hull_meV_per_atom": 14, "cohesive_energy_eV_per_atom": 4.03, "band_gap_eV": 0.0, "states_at_fermi_level_per_eV_per_atom": 0.12, "unenhanced_sommerfeld_coefficient_mJ_per_K2_per_mol_of_atoms": 0.27, "density_g_per_cm3": 6.83, "volume_Å3_per_atom": 20.29, "magnetic_order": "none", "formation_energy_with_spin_orbit_eV_per_atom": -0.753, "band_gap_with_spin_orbit_eV": 0.0, "states_at_fermi_level_with_spin_orbit_per_eV_per_atom": 0.11, "dimensions_of_bonding": 3, "is_polar": false, "nearest_neighbours_Å": {"As–As": 2.6, "Ti–As": 2.7, "Ti–Te": 2.85}, "neighbours": {"Ti": "4 As at 2.70 Å, 4 Te (2 at 2.85 and 2 at 2.89 Å) and 1 Ti at 3.02 Å", "As": "2 As at 2.60 and 2.67 Å and 4 Ti at 2.70 Å", "Te": "4 Ti (2 at 2.85 and 2 at 2.89 Å) and 4 Te at 3.35 Å"}, "lowest_mixture_of_other_formulas": [{"formula": "Ti2AsTe2", "space_group": "R-3m", "share_of_atoms": 0.833, "formation_energy_eV_per_atom": -0.923, "structure_is_by_analogy": true}, {"formula": "As", "share_of_atoms": 0.167}], "energy_above_that_mixture_meV_per_atom": 14}, "measured": ["Measured at 153 K: a = 3.573 Å, b = 5.249 Å and c = 12.794 Å (Huang et al., Inorganic Chemistry, 2003; COD 4313611). The relaxed volume is 1.5% larger. In the measured cell, the relaxed fractional coordinates put every atom within 0.02 Å of its measured place.", "Measured: volume 20.00 Å³/atom (153 K, diffraction)."], "structure": {"cell": {"a": 3.597, "b": 5.266, "c": 12.853}, "sites": [["Ti", "4i", 0, 0, 0.3823], ["As", "4g", 0, 0.2469, 0], ["Te", "4j", 0.5, 0, 0.2107]], "relaxed_in": "r²SCAN", "before_relaxation": {"source": "a measured one from the Crystallography Open Database", "space_group": "Immm", "cell": {"a": 3.573, "b": 5.249, "c": 12.794}, "sites": [["Ti", "4i", 0, 0, 0.3815], ["As", "4g", 0, 0.2433, 0], ["Te", "4j", 0.5, 0, 0.2093]]}}, "notes_on_the_results": {"notes": ["Through its 4 As and 4 Te, Ti shares faces with 3 Ti, edges with 6 Ti, and corners with 2 Ti.", "The formation energy is relative to ω-Ti (lower in r²SCAN than its usual form), black As (not its usual form) and trigonal Te.", "The relaxed crystal is itself among the listed phases, one from the Materials Project, and the Materials Project or the COD lists a sample in its space group.", "No lower state came from starting with parallel spins.", "It has no gap, as the valence and conduction bands overlap, by at least 0.37 eV.", "With spin–orbit coupling it has no gap, as the valence and conduction bands overlap by at least 0.28 eV. Without it there is none, as they overlap by at least 0.37 eV. The two overlaps come from different k-points, so a change in them needn't all be the coupling's."]}, "run_times": {"relaxation_and_ground_state": ["r²SCAN single point, 5 runs (6 atoms): from 9 s (320 k-points, light settings) to 15 s (320 k-points, spin-polarised, light settings) on 4 vCPUs, summing to 60 s.", "r²SCAN relaxation (6 atoms, 320 k-points, 9 steps): 28 s on 4 vCPUs (AMD EPYC).", "r²SCAN single point with band energies, 2 runs (6 atoms, 432 k-points): 11 s (bands at 340 k-points) and 14 s (bands at 960 k-points) on 16 vCPUs (AMD EPYC).", "r²SCAN single point with band energies, 2 runs (6 atoms, 432 k-points): 13 s (bands at 45 k-points) and 14 s (bands at 55 k-points) on 4 vCPUs (AMD EPYC).", "r²SCAN single point with density of states (6 atoms, 243 k-points, 1,944-point k-mesh for the density of states): 6 s on 16 vCPUs (AMD EPYC).", "r²SCAN+SOC single point with density of states (6 atoms, 243 k-points, 1,944-point k-mesh for the density of states): 20 s on 16 vCPUs (AMD EPYC).", "r²SCAN+SOC single point with band energies (6 atoms, 243 k-points, bands at 12 k-points): 9 s on 16 vCPUs (AMD EPYC).", "Together these used 24 vCPU-minutes."]}}